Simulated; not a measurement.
{"formula": "CuPtCl4", "space_group": "C2/c", "property": "band gap", "method": {"name": "HSE06, without phonons or spin–orbit coupling", "program": "dft", "known_error": "In our tests on 44 magnetic insulators of 3d metals, HSE06 missed the measured gap, mostly an edge of absorption, by 0.7 eV on average, and was usually too wide."}, "notes": ["Whether the gap is direct is judged in the zone of the magnetic cell, which is twice as large as the crystal's primitive cell and folds its bands.", "HSE06 with spin–orbit coupling isn't set up here for magnets.", "Spin–orbit coupling, which is left out, may change this gap.", "The remaining notes are on the crystal's structure and ground state.", "r²SCAN binds monovalent Cu in halides too weakly against divalent Cu and the metal, by 0.3 to 0.5 eV for each Cu atom in our tests against measurement. So it makes the real CuCl, CuBr and CuI unstable, and halides with less Cu too stable.", "The ground state's two gaps alone don't show whether spin–orbit coupling has inverted the bands.", "r²SCAN+rVV10 can choose the wrong magnetic order, or give one to a crystal that really has none."], "caution": "The crystal's structure or ground state is in some doubt; see the notes after the results.", "structure": {"cell": {"a": 9.137, "b": 8.261, "c": 7.42, "beta": 97.52}, "sites": [["Cu", "4e", 0, -0.0063, 0.25], ["Pt", "4c", 0.25, 0.25, 0], ["Cl", "8f", 0.0027, 0.2114, 0.0106], ["Cl", "8f", 0.2475, 0.0257, 0.8152]], "relaxed_in": "r²SCAN+rVV10", "starting_structure": "a calculated one from the Alexandria database"}, "values": {"band_gap_eV": 1.62, "gap_type": "indirect", "least_direct_gap_eV": 1.65, "band_gap_with_spin_orbit_eV": null, "sizes_of_the_largest_moments_within_atomic_spheres_μB": {"Cu": 0.68}}, "ground_state": {"method": "r²SCAN+rVV10", "program": "dft", "energy_above_hull_meV_per_atom": 60, "band_gap_eV": 0.13, "band_gap_with_spin_orbit_eV": 0.11, "magnetic_order": "antiferromagnetic"}, "notes_on_the_results": {"notes": ["The remaining notes are on the crystal's structure and ground state.", "The crystal's relaxation moved far from the starting structure."]}, "run_times": {"this_property": ["HSE06 single point with band energies, 2 runs (24 atoms, 18 k-points, spin-polarised): 2.1 min (bands at 8 k-points) and 2.5 min (bands at 7 k-points) on 16 vCPUs (Intel Xeon)."]}}